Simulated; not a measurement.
{"property": "formation energy and charge levels of a defect in a 2D semiconductor or insulator", "host": "monolayer SnSe₂ (1T)", "formula": "SnSe2", "defect": "Mo on a site of Sn", "symbol": "Mo_Sn", "series": ["Atoms on a site of Sn, in monolayer SnSe₂, with what is put in changing", "Monolayers with Mo on the site of a cation, with the host changing"], "method": "Plane-wave PAW DFT in our DFT code, on a free-standing monolayer that repeats only in its plane, with no symmetry and no vibrations. r²SCAN+rVV10 made 70 rough relaxations in a cell of 36 sites at one k-point, from different sites, remade bonds, random moves and net spins, and from the lowest neutral shapes among 120 relaxations in a learned potential. The search had no starts from the learned potential PET-MAD. In 3,051 other cases its starts gave a neutral form over 0.1 eV (4% of a typical gap) below the other first starts' in 1.0%, and such a form of another defect in 2.4%. That test covered only neutral states. r²SCAN+rVV10 relaxed the lowest few at each charge in the main cell of 108 sites at Γ, and HSE06, which has no dispersion here, relaxed the lowest few of those, and each charge's shape at the next. r²SCAN+rVV10 also tried HSE06's lowest. rev-vdW-DF2 relaxed only r²SCAN+rVV10's lowest, or failing that HSE06's. Each of these three functionals has its own lattice, which is held. Forces were brought under 0.025 eV/Å. The charges from −2 to +2 were tried. The screened hybrid is a single point on HSE06's structure. It is r²SCAN with a share of exact exchange that follows the sheet's calculated screening, from 10% at short range to 100% at long range. Spin–orbit coupling is only in the values that name it, which are single points with any moment along the normal. Each listed charge's lowest state in the main cell was tested by our DFT code's search for lower electronic states. A charged cell is corrected to a lone defect by our own form of the dielectric-slab correction (after Komsa and others, Phys. Rev. X 4, 031044), with r²SCAN+rVV10's static polarisabilities and the far atoms' potentials.", "lab_check_and_known_error": "This kind missed its lab check for levels, sites and ionisation energies, and passed it for the type of doping. The levels were measured by tunnelling in Mo and W dichalcogenides on substrates, while these sheets are free, and are themselves uncertain by 0.1 to 0.35 eV. With spin–orbit shifts added, HSE06's one-electron levels missed 21 measured depths by 0.30 eV on average (14% of the gap, against a mark of 10%), mostly by being shallower, and ordered 87% of clearly different pairs rightly. Its charge transition levels missed 12 by 0.29 eV (15%), the screened hybrid's by 0.27 (14%), and both ordered only 55% rightly. HSE06 had the measured type of doping in 24 of 26 cases, and the site, shape or spin in 10 of 14, some of them measured on thicker crystals, and two hosts' ionisation energies missed by 3% on average. Before doubtful measurements were set aside those were 25 of 29, 10 of 15 and, for three hosts, 6%. No formation energy was checked against a measurement. In r²SCAN+rVV10, and mostly in Mo and W dichalcogenides, a cell about twice as large moved formation energies and levels by 0.02 eV on average (under 1% of the mean energy or gap), though a shallow carrier's can move by 0.2. In that functional VASP repeated 49 formation energies to 0.02 eV on average (0.7% of their mean size), and 99 levels to under 0.01 eV (0.3% of the gap). In 59 cases from across this kind, a search with three times the starts found an HSE06 state that was over 0.1 eV lower (4% of a typical gap) at 10 of 195 charges, by up to 0.85 eV, though at none in a Mo or W dichalcogenide.", "definitions": "A defect counts as named while its guests stay near their sites and no other atom leaves its own by most of a bond. Other defects of the same atoms, such as swaps, weren't searched in full. Charge transition levels are thermodynamic, between the lowest shapes and spins found at each charge, and include the weakly screened energy of charging a sheet in vacuum. Of the band gaps, only the screened hybrid's and G₀W₀'s have that energy too, so a level just beyond another method's edge (a negative depth) can be inside a free sheet's gap. The screened hybrid's depths can be a few tenths of an eV too large, as its gap is mostly wider than G₀W₀'s and lacks spin–orbit coupling. A substrate or a dielectric would narrow the gap, and make donors and acceptors shallower. A carrier spreads over the cell if its mean weight on the outer half of the atoms is over 60% of that on all. A charge that is only such a carrier isn't counted, and a method that doesn't hold a charge has no value for its levels. A defect that is positive at mid-gap acts as a donor, and one that is negative as an acceptor, while a neutral one may still be a deep trap. There two charges are given where a level lies within 0.1 eV, and a neutral defect's spread carrier counts as given up. The screening length is 2π times the in-plane polarisability. One-electron levels are Kohn–Sham eigenvalues above that method's valence band, aligned by the far atoms with no charge correction. They're among the ten bands on either side of the last filled one, less those that spread over the cell. Without spin or spin–orbit coupling each holds two electrons. HSE06's solid reservoirs have r²SCAN+rVV10's cells, which are scaled to its own minimum unless they hold layers, chains or molecules. In a limit that is rich in one of the host's elements, the monolayer sets the other's, and no further compound is considered. A method in which the monolayer is unstable against its elements has no such limits. Heights count from the bent sheet, and nearest atoms are in Å from the defect's middle, with z along the normal. Moments are Hirshfeld's. A small v is a vacancy.", "notes": ["Mo_Sn(+2) is counted, in r²SCAN+rVV10 and the runs that start from it, with a net spin of 0 μB and another shape. There: One Mo lies 0.67 Å along the normal from a site of Sn, with 6 Se at 2.35 (×3) and 2.78 (×3) Å. Around a taken site of Sn, Se–Se has closed from 3.82 to 3.33 Å (×3).", "Mo_Sn(+1) is counted, in r²SCAN+rVV10 and the runs that start from it, with a net spin of 1 μB and another shape. There: One Mo lies 0.52 Å along the normal and 0.14 Å sideways from a site of Sn, with 6 Se at 2.32, 2.47 (×2), 2.67 (×2) and 2.88 Å.", "Mo_Sn(+1) has another spin within 0.05 eV in HSE06, so its spin is undecided.", "Mo_Sn(0) ended with other moments in rev-vdW-DF2 than it started with.", "At the charge -2, HSE06 didn't hold a further electron at the defect.", "In the screened hybrid the charge +2 isn't listed as stable, since it's the lowest only at Fermi levels where the perfect sheet itself traps carriers, or within 0.05 eV of those."], "host_values": {"lattice_constants_Å": {"HSE06": [3.823], "r²SCAN+rVV10": [3.815], "rev-vdW-DF2": [3.848]}, "bonds_in_HSE06_Å": {"Sn–Se": [2.7]}, "band_gap_eV": {"HSE06": 1.52, "screened hybrid": 2.36, "r²SCAN+rVV10": 1.1, "rev-vdW-DF2": 0.71, "r²SCAN+rVV10 with spin–orbit coupling": 1.08, "G₀W₀ from r²SCAN, on HSE06's structure": 2.19}, "valence_band_from_the_vacuum_eV": {"HSE06": -6.58, "screened hybrid": -7.05, "r²SCAN+rVV10": -6.34, "rev-vdW-DF2": -6.17, "r²SCAN+rVV10 with spin–orbit coupling": -6.29}, "static_screening_length_in_r²SCAN+rVV10_Å": 57.8, "carriers_trapped_by_the_perfect_sheet": {"about": "In the same cells and methods, the sheet with no defect was searched for a pair of holes or of electrons that traps itself, from joined atoms and broken bonds, and in HSE06 for a single carrier, from a few distortions. A positive depth means that they are lower trapped than in the band, and a negative one that the state is metastable. No barrier to trapping was calculated, and none of this was checked against a measurement.", "states": [{"carriers": "two holes", "structure_in_HSE06": "Of the host's atoms, these have drawn together: Se–Se from 3.82 to 2.39 Å. Of the host's atoms, these have drawn apart: Se–Sn from 2.70 to 3.85 Å (×2). The sheet bends by 0.2 Å across the cell.", "transition": "(+2/0)", "above_the_valence_band_eV": {"HSE06": -0.08, "screened hybrid": 0.24, "r²SCAN+rVV10": -0.44}}]}, "formation_energy_eV_per_formula_unit": {"HSE06": -1.22, "r²SCAN+rVV10": -1.11, "rev-vdW-DF2": -0.81}}, "formation_energy_when_neutral_eV": {"from bcc Mo and α-Sn": {"HSE06": 0.22, "r²SCAN+rVV10": 0.36, "rev-vdW-DF2": 0.26}, "on the two limits": "They are lower bounds, since a guest's own compounds with the host's elements may form first, which can raise them by several eV.", "Sn-rich, with Mo from bcc Mo": {"HSE06": 0.22, "r²SCAN+rVV10": 0.36, "rev-vdW-DF2": 0.26}, "Se-rich, with Mo from bcc Mo": {"HSE06": -1.0, "r²SCAN+rVV10": -0.75, "rev-vdW-DF2": -0.55}}, "charge_with_the_Fermi_level_at_mid_gap": {"HSE06": "0 or -1", "screened hybrid": "0 or -1", "r²SCAN+rVV10": "0", "rev-vdW-DF2": "0"}, "charges_stable_within_the_gap": {"HSE06": [1, 0, -1], "screened hybrid": [1, 0, -1]}, "charge_transition_levels": [{"transition": "(+2/+1)", "caution": "Some of these results are doubtful; see the notes after them.", "from_the_vacuum_eV": {"HSE06": -6.73, "screened hybrid": -6.79, "r²SCAN+rVV10": -6.76, "rev-vdW-DF2": -6.63, "r²SCAN+rVV10 with spin–orbit coupling": -6.75}, "above_the_valence_band_eV": {"HSE06": -0.16, "screened hybrid": 0.26, "r²SCAN+rVV10": -0.43, "rev-vdW-DF2": -0.45, "r²SCAN+rVV10 with spin–orbit coupling": -0.46}, "below_the_conduction_band_eV": {"HSE06": 1.68, "screened hybrid": 2.1, "r²SCAN+rVV10": 1.53, "rev-vdW-DF2": 1.17, "r²SCAN+rVV10 with spin–orbit coupling": 1.53}, "notes_on_the_results": {"caution": ["In HSE06 and the screened hybrid the perfect sheet's own level for trapped holes is deeper than this one or within 0.2 eV of it, so in this step the defect holds them little better, if at all. At the charge +2, r²SCAN+rVV10 has another shape or spin than HSE06, and rev-vdW-DF2 starts from that. At the charge +1, r²SCAN+rVV10 has another shape or spin than HSE06, and rev-vdW-DF2 starts from that."]}}, {"transition": "(+1/0)", "caution": "Some of these results are doubtful; see the notes after them.", "from_the_vacuum_eV": {"HSE06": -6.19, "screened hybrid": -6.42, "r²SCAN+rVV10": -6.22, "rev-vdW-DF2": -6.04, "r²SCAN+rVV10 with spin–orbit coupling": -6.2}, "above_the_valence_band_eV": {"HSE06": 0.39, "screened hybrid": 0.62, "r²SCAN+rVV10": 0.12, "rev-vdW-DF2": 0.13, "r²SCAN+rVV10 with spin–orbit coupling": 0.09}, "below_the_conduction_band_eV": {"HSE06": 1.14, "screened hybrid": 1.74, "r²SCAN+rVV10": 0.98, "rev-vdW-DF2": 0.58, "r²SCAN+rVV10 with spin–orbit coupling": 0.99}, "notes_on_the_results": {"caution": ["At the charge +1, r²SCAN+rVV10 has another shape or spin than HSE06, and rev-vdW-DF2 starts from that."]}}, {"transition": "(0/-1)", "from_the_vacuum_eV": {"HSE06": -5.76, "screened hybrid": -5.8, "r²SCAN+rVV10": -5.63, "rev-vdW-DF2": -5.32, "r²SCAN+rVV10 with spin–orbit coupling": -5.62}, "above_the_valence_band_eV": {"HSE06": 0.82, "screened hybrid": 1.24, "r²SCAN+rVV10": 0.71, "rev-vdW-DF2": 0.86, "r²SCAN+rVV10 with spin–orbit coupling": 0.68}, "below_the_conduction_band_eV": {"HSE06": 0.71, "screened hybrid": 1.12, "r²SCAN+rVV10": 0.4, "rev-vdW-DF2": -0.14, "r²SCAN+rVV10 with spin–orbit coupling": 0.4}}], "agreement_of_the_methods": "HSE06, r²SCAN+rVV10 and rev-vdW-DF2 agree on the sign of the formation energy from the elements, and span 0.14 eV, or 39% of the largest. HSE06, screened hybrid, r²SCAN+rVV10 and rev-vdW-DF2 agree on its charge at mid-gap, though a level lies close to there. From the vacuum, the 4 functionals' (+2/+1) levels span 0.16 eV, or 11% of HSE06's gap. From the vacuum, the 4 functionals' (+1/0) levels span 0.38 eV, or 25% of HSE06's gap. From the vacuum, the 4 functionals' (0/-1) levels span 0.48 eV, or 32% of HSE06's gap.", "states": [{"charge": 2, "method": "HSE06", "net_spin_μB": 2, "structure": "One Mo lies 0.26 Å along the normal and 0.07 Å sideways from a site of Sn, with 6 Se at 2.46 (×2), 2.60 and 2.62 (×3) Å. Of the host's atoms, these have drawn together: Se–Se from 3.82 to 2.33 Å. Of the host's atoms, these have drawn apart: Se–Sn from 2.70 to 3.75 Å (×2).", "largest_moments_μB": ["Mo 1.62", "Se 0.07", "Se 0.06"], "Bader_charges_e": ["Mo +1.32"], "one_electron_levels_in_the_gap_eV": {"HSE06": ["0.01: up, filled, 79% on Se, 12% on Mo, 9% on Sn", "1.18: up, empty, 51% on Se, 37% on Mo, 12% on Sn", "1.29: down, empty, 59% on Se, 29% on Sn, 12% on Mo", "1.38: down, empty, 61% on Se, 29% on Sn, 10% on Mo"], "r²SCAN+rVV10 with spin–orbit coupling": ["0.56 (×2): empty", "0.61 (×2): empty", "1.04 (×2): empty"]}, "charge_correction_eV": 2.19, "nearest_atoms": ["Mo 0.00 0.00 -0.32", "Se -1.64 -0.40 1.68", "Se -0.48 1.62 1.69", "Se -0.14 -2.12 -1.55", "Se 1.76 1.18 -1.55", "Se 1.80 -1.04 1.30", "Se -1.98 1.14 -1.55", "Sn 1.91 -3.30 -0.11", "Sn 3.81 -0.01 -0.11", "Sn -3.93 0.17 0.03", "Sn -2.11 3.32 0.03", "Sn 2.09 3.55 -0.25", "Sn -2.03 -3.58 -0.25"], "next_states_found": [{"higher_by_eV": {"HSE06": 0.2}, "net_spin_μB": 0, "structure": "One Mo lies 0.70 Å along the normal from a site of Sn, with 6 Se at 2.29 (×2), 2.45, 2.71 and 2.78 (×2) Å. Around a taken site of Sn, Se–Se has closed from 3.82 to 3.29 Å (×2) and Se–Se has closed from 3.82 to 3.33 Å. Of the host's atoms, these have drawn apart: Se–Sn from 2.70 to 3.29 Å and Se–Sn from 2.70 to 3.30 Å. The sheet bends by 0.2 Å across the cell."}, {"higher_by_eV": {"HSE06": 0.21}, "net_spin_μB": 0, "structure": "One Mo lies 0.70 Å along the normal from a site of Sn, with 6 Se at 2.34 (×3), 2.76 (×2) and 2.78 Å. Around a taken site of Sn, Se–Se has closed from 3.82 to 3.31 Å (×3)."}]}, {"charge": 1, "method": "HSE06", "net_spin_μB": 3, "structure": "One Mo lies on a site of Sn, with 6 Se at 2.58 (×2), 2.60, 2.62 (×2) and 2.64 Å. Of the host's atoms, these have drawn together: Se–Se from 3.82 to 2.34 Å. Of the host's atoms, these have drawn apart: Se–Sn from 2.70 to 3.85 Å (×2).", "largest_moments_μB": ["Mo 2.36", "Se 0.06", "Se 0.06", "Se 0.05", "Se 0.05"], "Bader_charges_e": ["Mo +1.22"], "one_electron_levels_in_the_gap_eV": {"HSE06": ["0.05 (×2): up, filled, 70% on Se, 21% on Mo, 9% on Sn", "0.17: up, filled, 61% on Se, 32% on Mo, 7% on Sn"], "r²SCAN+rVV10 with spin–orbit coupling": ["0.13: filled", "0.67: empty", "0.75: empty", "0.83: empty", "0.90: empty"]}, "charge_correction_eV": 0.55, "nearest_atoms": ["Mo 0.00 0.00 -0.06", "Se -0.56 1.68 1.87", "Se -1.73 -0.36 1.87", "Se 1.78 1.11 -1.56", "Se -0.07 -2.10 -1.56", "Se 1.86 -1.07 1.42", "Se -1.94 1.12 -1.44", "Sn 1.90 -3.28 -0.08", "Sn 3.79 0.00 -0.08", "Sn -2.10 3.29 0.10", "Sn -3.90 0.17 0.10", "Sn 2.09 3.41 -0.32", "Sn -1.91 -3.51 -0.32"], "next_states_found": [{"higher_by_eV": {"HSE06": 0.04}, "net_spin_μB": 1, "structure": "One Mo lies 0.49 Å along the normal and 0.17 Å sideways from a site of Sn, with 6 Se at 2.25, 2.54 (×2), 2.64 (×2) and 2.87 Å. Of the host's atoms, these have drawn apart: Se–Sn from 2.70 to 3.36 Å (×2)."}]}, {"charge": 0, "method": "HSE06", "net_spin_μB": 2, "structure": "One Mo lies 0.30 Å along the normal from a site of Sn, with 6 Se at 2.51 (×3) and 2.67 (×3) Å.", "largest_moments_μB": ["Mo 1.65", "Se 0.05", "Se 0.05", "Se 0.05"], "Bader_charges_e": ["Mo +1.38"], "one_electron_levels_in_the_gap_eV": {"HSE06": ["0.11 (×2): up, filled, 80% on Se, 11% on Mo, 9% on Sn", "1.12: up, empty, 47% on Se, 45% on Mo, 8% on Sn", "1.37 (×2): down, empty, 60% on Se, 30% on Sn, 10% on Mo"], "r²SCAN+rVV10 with spin–orbit coupling": ["0.13: filled", "0.19: filled", "0.68: empty", "0.91 (×2): empty"]}, "nearest_atoms": ["Mo 0.00 0.00 0.36", "Se -1.76 1.02 -1.38", "Se 1.76 1.02 -1.38", "Se 0.00 -2.03 -1.38", "Se 1.89 -1.09 1.60", "Se -1.89 -1.09 1.59", "Se 0.00 2.18 1.60", "Sn -1.93 3.30 0.02", "Sn 1.93 3.30 0.03", "Sn -1.89 -3.32 0.02", "Sn -3.82 0.03 0.01", "Sn 1.89 -3.32 0.02", "Sn 3.82 0.03 0.02"], "next_states_found": [{"higher_by_eV": {"HSE06": 0.4}, "net_spin_μB": 0, "structure": "One Mo lies 0.45 Å along the normal and 0.22 Å sideways from a site of Sn, with 6 Se at 2.31, 2.49 (×2), 2.60 (×2) and 2.91 Å."}, {"higher_by_eV": {"HSE06": 0.43}, "net_spin_μB": 4, "structure": "One Mo lies on a site of Sn, with 6 Se at 2.62 Å."}]}, {"charge": -1, "method": "HSE06", "net_spin_μB": 3, "structure": "One Mo lies on a site of Sn, with 6 Se at 2.62 Å.", "largest_moments_μB": ["Mo 2.36", "Se 0.06", "Se 0.06", "Se 0.06", "Se 0.06", "Se 0.06", "Se 0.06"], "Bader_charges_e": ["Mo +1.28"], "one_electron_levels_in_the_gap_eV": {"HSE06": ["0.14 (×2): up, filled, 68% on Se, 21% on Mo, 11% on Sn", "0.17: up, filled, 50% on Se, 43% on Mo, 7% on Sn"], "r²SCAN+rVV10 with spin–orbit coupling": ["0.16: filled", "0.22: filled", "0.34: filled"]}, "charge_correction_eV": 0.56, "nearest_atoms": ["Mo 0.00 0.00 -0.01", "Se 1.85 -1.07 1.51", "Se -1.86 -1.07 1.51", "Se 0.00 2.14 1.51", "Se 0.00 -2.14 -1.52", "Se 1.86 1.07 -1.52", "Se -1.86 1.07 -1.52", "Sn -1.89 3.28 0.00", "Sn -3.78 0.00 0.00", "Sn 1.89 -3.28 -0.01", "Sn 3.78 0.00 -0.01", "Sn 1.89 3.28 0.00", "Sn -1.89 -3.28 -0.01"]}], "lowest_neutral_shapes_of_the_search": [{"method": "r²SCAN+rVV10, roughly, in the small cell", "above_the_lowest_eV": 0.0, "net_spin_μB": 2, "structure": "One Mo lies 0.30 Å along the normal from a site of Sn, with 6 Se at 2.51 (×3) and 2.68 (×3) Å."}, {"method": "r²SCAN+rVV10, roughly, in the small cell", "above_the_lowest_eV": 0.38, "net_spin_μB": 0, "structure": "One Mo lies 0.46 Å along the normal and 0.18 Å sideways from a site of Sn, with 6 Se at 2.37, 2.44, 2.47, 2.57, 2.68 and 2.88 Å. Around a taken site of Sn, Se–Se has closed from 3.82 to 3.33 Å."}], "run_times": ["r²SCAN+rVV10 single point in our DFT code (36 atoms): 18 s on 4 vCPUs (AMD EPYC).", "r²SCAN+rVV10 rough relaxations of the search, up to eight in turn, in our DFT code, 19 runs (36 atoms): 40 to 1,205 s each on 4 vCPUs (AMD EPYC 9755).", "relaxations with a learned potential, and not DFT (36 atoms): 6 s on one shared H100.", "r²SCAN+rVV10 single point in our DFT code, 6 runs (108 atoms): 45 to 213 s each on 16 vCPUs (AMD EPYC, AMD EPYC 9755).", "r²SCAN+rVV10 relaxation in our DFT code, 9 runs (108 atoms): 264 to 505 s each on 16 vCPUs (AMD EPYC 9755).", "HSE06 single point in our DFT code (108 atoms): 14 s on one H200.", "HSE06 relaxation in our DFT code, 17 runs (108 atoms): 15 to 38 s each on one H100.", "HSE06 search for a lower electronic state in our DFT code, 6 runs (108 atoms): 36 to 49 s each on one H100.", "r²SCAN+rVV10 search for a lower electronic state in our DFT code, 5 runs (108 atoms): 326 to 3,482 s each on 16 vCPUs (AMD EPYC 9755, Intel Xeon 6975P-C).", "screened hybrid single point in our DFT code (108 atoms): 36 s on one H200.", "screened hybrid single point with a search for a lower electronic state in our DFT code, 4 runs (108 atoms): 106 to 137 s each on one H100.", "rev-vdW-DF2 single point in our DFT code (108 atoms): 47 s on 16 vCPUs (AMD EPYC).", "rev-vdW-DF2 relaxation with a search for a lower electronic state in our DFT code, 4 runs (108 atoms): 170 to 491 s each on 16 vCPUs (AMD EPYC 9755, Intel Xeon 6975P-C).", "r²SCAN+rVV10 spin–orbit single point in our DFT code (108 atoms): 14 s on one H200.", "r²SCAN+rVV10 spin–orbit single point with a search for a lower electronic state in our DFT code, 4 runs (108 atoms): 27 to 38 s each on one H100."]}